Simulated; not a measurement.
{"formula": "ScCo2NiB", "space_group": "P4/mmm", "property": "magnetic ground state among collinear orders", "method": {"name": "r²SCAN", "program": "dft", "known_error": "On metals of V to Ni other than oxides and halides in our tests, it told rightly whether a magnet has a net moment or is an antiferromagnet in 82 of 96, made strong magnets' net moments 14% too large on average, and gave moments to 13 of 22 that have no magnetic order. Its competing phases and elements may have used any of our builds. Put on one zero, their energies agreed within 0.13 meV per atom in nine of ten, but about one magnetic run in fifty ended in another state."}, "notes": ["The moments are spins alone, and a site's is that within a sphere whose radius is about 0.4 of its atom's shortest bond.", "r²SCAN puts the magnetic metals Cr, Fe and Co too low in energy beside many of their compounds, so one that has been made can seem unstable, most of all where that element is among its competing phases.", "Plain r²SCAN's moments in the antiferromagnetic metals that we tested were about right where the measured ones are large, but 1 to 2 μB too high where those are about 2 μB or less. Plain r²SCAN also gives moments, small or large, to many metals that have no magnetic order."], "caution": "Some of these results are doubtful; see the notes after them.", "values": {"magnetic_order": "antiferromagnetic", "kind_of_order_is_decided_in_this_method": true, "net_moment_μB_per_formula_unit": 0.0, "site_moments_μB": {"Co": [1.19, -1.19]}, "list_of_orders": [{"order": "the ground state's order (spins opposed in all of the Co–Co pairs at 2.76 Å, none at 3.87 Å and none at 3.90 Å)", "energy_meV_per_magnetic_atom": -63}, {"order": "spins opposed in half of the Co–Co pairs at 2.76 Å, all at 3.87 Å and all at 3.90 Å", "energy_meV_per_magnetic_atom": -58}, {"order": "spins opposed in half of the Co–Co pairs at 2.76 Å, all at 3.87 Å and half at 3.90 Å", "energy_meV_per_magnetic_atom": -49}, {"order": "spins opposed in half of the Co–Co pairs at 2.76 Å, none at 3.87 Å and all at 3.90 Å", "energy_meV_per_magnetic_atom": -31}, {"order": "parallel spins", "energy_meV_per_magnetic_atom": 0}]}, "structure": {"cell": {"a": 3.866, "c": 3.881}, "sites": [["Sc", "1a", 0, 0, 0], ["Co", "2e", 0, 0.5, 0.5], ["Ni", "1c", 0.5, 0.5, 0], ["B", "1d", 0.5, 0.5, 0.5]], "relaxed_in": "r²SCAN", "starting_structure": "a calculated one from the Alexandria database"}, "ground_state": {"method": "r²SCAN", "program": "dft", "energy_above_hull_meV_per_atom": 86}, "notes_on_the_results": {"notes": ["By their coarse meshes of k-points, the list's energies can be several meV off.", "Spins are opposed in all of the Co–Co pairs at 2.73 Å and in none at 3.87 Å. The spins form alternating (100) layers, 1.9 Å apart.", "This is the lowest state found from 12 collinear starts. The list's distances and energies, per Co, are from rougher runs with fewer k-points, on the structure relaxed from parallel spins. With the two compared states relaxed and with the full k-points, this state lies 66 meV per Co below parallel spins. The list leaves out further states, from −30 up."]}}